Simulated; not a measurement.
{"formula": "Na3Cr2SbTe6", "space_group": "C2/m", "property": "effective masses", "method": {"name": "r²SCAN+rVV10 without spin–orbit coupling or phonons, as the bare bands' conductivity masses, averaged over each edge's carriers at 300 K", "program": "The DFT code and BoltzTraP2 26.3.1", "known_error": "We have no test on magnets, whose masses depend strongly on the functional."}, "notes": ["A carrier's mass is the harmonic mean over directions.", "The distance to the next band is the least at one k-point, among the states within 0.1 eV of the edge.", "A density-of-states mass is that of one band with both spins which would hold as many carriers.", "Spin–orbit coupling on its heavy atoms can change the masses markedly.", "The moments are held in their order, which a real crystal may have lost at 300 K. Another order, even of nearly the same energy, can halve or double a heavy mass.", "Coordinates of k are in the reciprocal axes of the conventional cell.", "The remaining notes are on the crystal's structure and ground state.", "r²SCAN+rVV10 can choose the wrong magnetic order, or give one to a crystal that really has none."], "caution": "Some of these results are doubtful; see the notes after them.", "values": {"electron_mass_mₑ": 0.55, "electron_masses_by_direction_mₑ": {"at 15° from a": 0.39, "along b": 0.61, "at 15° from the normal to the ab plane": 0.82}, "electron_density_of_states_mass_mₑ": 0.52, "effective_density_of_conduction_states_at_300_K_per_cm3": 9.4e+18, "conduction_bottom_at": "zone-boundary point k = (0, 0, 0.5)", "distance_to_the_next_conduction_band_of_its_spin_eV": 0.12, "distance_to_the_conduction_bottom_of_the_other_spin_eV": 1.21, "hole_mass_mₑ": 1.0, "hole_masses_by_direction_mₑ": {"at 15° from [10−1]": 0.55, "along b": 1.2, "at 10° from [101]": 3.6}, "hole_density_of_states_mass_mₑ": 1.1, "effective_density_of_valence_states_at_300_K_per_cm3": 2.8e+19, "valence_top_at": "zone-boundary point k = (0, 0, 0.5)", "distance_to_the_next_valence_band_of_its_spin_eV": 0.47, "distance_to_the_valence_top_of_the_other_spin_eV": 0.31}, "structure": {"cell": {"a": 7.19, "b": 12.459, "c": 7.779, "beta": 108.06}, "sites": [["Na", "2a", 0, 0, 0], ["Na", "4g", 0, 0.3438, 0], ["Cr", "4h", 0, 0.1675, 0.5], ["Sb", "2d", 0, 0.5, 0.5], ["Te", "4i", 0.2124, 0, 0.7108], ["Te", "8j", 0.2494, 0.1792, 0.2869]], "relaxed_in": "r²SCAN+rVV10", "starting_structure": "a calculated one from the Alexandria database"}, "ground_state": {"method": "r²SCAN+rVV10", "program": "dft", "energy_above_hull_meV_per_atom": 26, "magnetic_order": "ferromagnetic"}, "notes_on_the_results": {"notes": ["The gap of these bands, 0.30 eV, is well under HSE06's, 0.60, but HSE06 can overstate the gaps of such compounds, so either may be the nearer.", "The real crystal may be a metal, without these band edges.", "The remaining notes are on the crystal's structure and ground state.", "Calculated moments can open a gap as narrow as this crystal's in one that is really a metal, as r²SCAN's do in TaSe₂, though a real gap may also be wider."]}, "run_times": {"this_property": ["r²SCAN+rVV10 single point with band energies, 7 runs (12 atoms, 160 k-points, spin-polarised): from 9 s (bands at 1 k-point) to 84 s (bands at 320 k-points) on 16 vCPUs, summing to 5.8 min.", "BoltzTraP2, band interpolation and Boltzmann transport (12 atoms, 5 bands, 721 irreducible k-points): 25 s on 4 vCPUs (Intel Xeon).", "Together these used 94 vCPU-minutes."]}}